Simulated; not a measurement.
{"step": "CoCl2* → CoCl* + Cl*", "covered_by": "Si*, 16 in the cell, or 13.7 a nm²", "face": "CoSi(100)", "about": "Part of a network of reactions for the thermal atomic layer deposition of CoSi on itself. The slab was cut from the crystal at rev-vdW-DF2's lattice (a = 4.419 Å), and is 7.5 Å thick, with its lowest 50% of atoms held and Co and Si outermost. In rev-vdW-DF2 it had the lowest surface energy, by only 1 to 3%, of 29 endings of 6 low-index faces that aren't polar, each in its smallest cell, at chemical potentials midway between those of the film's equilibria with its two neighbouring solids. In rev-vdW-DF2's tests of this slab with Cl, CO and an adatom, a finer k-mesh than the energies' moved an energy of adsorption by up to 0.008 eV (0.5%), a wider cell (where the site was the same) by 0.005 eV (0.3%), and more held layers by 0.01 eV (0.7%), where the percentages are of those energies' mean size. The clean slab has no moment in rev-vdW-DF2, but r²SCAN+rVV10 has a magnetic state that is 20 meV an atom lower, which isn't used.", "method": "Plane-wave PAW DFT in our DFT code. rev-vdW-DF2 made the structures and vibrations, from starts that learned potentials proposed, and r²SCAN+rVV10, optB88-vdW and RPBE are single points on those structures. optB88-vdW is close kin to rev-vdW-DF2, so their agreement shows little. RPBE has no dispersion, so it binds large fragments too weakly, to the slab and to each other. A star marks what is adsorbed. Energies are electronic, with no zero-point energy unless they say so. PET-MAD ran with D3 dispersion. The slab is Co48Si48, with its lowest 48 atoms held, in a cell of 1.17 nm² by 25 Å, with a dipole correction. Its k-mesh is 2×2 shifted for structures and 3×3 for energies, which are extrapolated from a Gaussian smearing of 0.2 eV. Each energy had a search for lower electronic states. rev-vdW-DF2's also tested for a magnet, and the other methods have spin only where it found one. In a bond or a structure the slab's atoms are marked (s) and the layer's (l), and z is from the slab's highest atom under the layer alone. Atoms count as bonded within 1.22 times the sum of their covalent radii plus 0.1 Å, and hollows of different stacking aren't told apart. Wavenumbers are with the slab held still, so by the reduced mass the stretch of a bond to one of its atoms is too low, by up to about half where that atom is much the lighter. The layer is held still too, so the stretch of a heavy atom's bond to one of its light atoms can be several times too low. The layer serves as the surface. Its atoms stay near their places in the lowest arrangement found in which all touch the slab, and none of the slab's moves by over about 1.8 Å. Each energy is taken against that layer alone. Whatever the equation names is added to the whole layer. Whether such a layer would form, or last at a process's temperature, isn't tested here. Each reactant and product is at its lowest found, in a cell of its own with the whole layer.", "the_layer_alone_in_rev-vdW-DF2": {"copies_by_their_bonds": {"Si to 1 Co and 1 Si": 6, "Si to 2 Co and 1 Si": 3, "Si to 1 Co": 2, "Si to 2 Co and 2 Si": 2, "Si to 1 Si": 2, "Si to 2 Co and 3 Si": 1}, "contacts_of_bonding_length_between_copies": {"Si–Si": 22}}, "search": "The learned potential PET-MAD began 18 scans and 40 guesses with the bonds half made, and refined the lowest. DFT tried 1 of its lowest paths, and a lower one may exist. Moves between sites are taken to be faster than the step.", "known_errors": ["Against 15 barriers of small molecules on Ru, Rh, Ir and NiAl, derived from measurements (three are those of functionals that match molecular beams, one of them RPBE), the mean absolute error was 0.41 eV (46% of the mean size) in rev-vdW-DF2, 0.50 (55%) in r²SCAN+rVV10, 0.35 (39%) in optB88-vdW and 0.16 (18%) in RPBE. On average rev-vdW-DF2 put the 7 from the gas 0.56 eV (77%) too low, the 5 splittings on the surface 0.29 eV (31%) too low and the 3 recombinations 0.28 eV (22%) too high. In rev-vdW-DF2, 29 differences between them of over 0.2 eV (0.87 on average) were 58% off, and 86% had the right sign. So rev-vdW-DF2 missed our pass mark (0.2 eV and 25%, with differences under 50% off and 85% right in sign). RPBE met it. Trends between faces are barely tested. No measured case had a halogen, a precursor or a large ligand, or was on Mo or a silicide.", "In all 26 whole reactions that were checked against tabulated enthalpies (of metal halides, carbonyls and RuO₄), all four methods put the way from the gaseous precursor to the film too far uphill, by a mean 1.6 to 1.9 eV a molecule (47% to 57% of the mean size). Their spread doesn't show this error, and how it's shared among the steps is unknown.", "That check is of clean faces. Among spectators only two values were checked, water's binding among O on Ru and CO's barrier to burning among O on Rh (with 0.44 of a layer, against the measured 0.5), and the mean absolute error was 0.18 eV (20% of the mean size) in rev-vdW-DF2, 0.33 (37%) in r²SCAN+rVV10, 0.18 (21%) in optB88-vdW and 0.27 (30%) in RPBE. These are too few for a pass.", "A lower arrangement may exist. A fragment that is no step's reactant has seldom had such a start.", "Of 161 random states and tops on covered faces, a search twice as long from another seed found one lower by over 0.1 eV for 29 (18%), by 1.12 eV at most, and only a higher one for 25. It found one for 1 of the 2 that had none.", "In 14 random cases with no spin in the narrower cells, VASP's r²SCAN+rVV10 gave the saddles' heights over their two ends within 0.008 eV of this program's on average (1.0% of their mean size), and 0.04 eV at worst."], "outcome": "The top is a saddle that was converged on DFT's forces, with a negative curvature along its mode. DFT relaxations from its two sides gave the structures before and after it. Those could stop at 0.05 eV/Å, so either may be a shelf and no true minimum.", "top_above_the_reactants_eV": {"covered": {"rev-vdW-DF2": 0.07, "r²SCAN+rVV10": 0.2, "optB88-vdW": 0.02, "RPBE": -0.03, "range": "0.23 eV, of values near zero (0.18 eV without RPBE)"}, "clean": {"rev-vdW-DF2": 0.65, "r²SCAN+rVV10": 0.76, "optB88-vdW": 0.64, "RPBE": 0.5}}, "top_above_the_free_molecule_eV": {"covered": {"rev-vdW-DF2": -3.69, "r²SCAN+rVV10": -2.99, "optB88-vdW": -3.56, "RPBE": -2.41, "range": "1.28 eV, 40% of their mean size (0.70 eV without RPBE)", "signs": "agree"}, "clean": {"rev-vdW-DF2": -3.33, "r²SCAN+rVV10": -2.68, "optB88-vdW": -3.22, "RPBE": -2.11}}, "top_above_the_products_eV": {"covered": {"rev-vdW-DF2": 0.91, "r²SCAN+rVV10": 0.96, "optB88-vdW": 0.8, "RPBE": 1.11, "range": "0.31 eV, 33% of their mean size (0.16 eV without RPBE)"}, "clean": {"rev-vdW-DF2": 0.18, "r²SCAN+rVV10": 0.17, "optB88-vdW": 0.18, "RPBE": 0.22}}, "reaction_energy_eV": {"covered": {"rev-vdW-DF2": -0.84, "r²SCAN+rVV10": -0.76, "optB88-vdW": -0.78, "RPBE": -1.13, "range": "0.37 eV, 42% of their mean size (0.08 eV without RPBE)", "signs": "agree"}, "clean": {"rev-vdW-DF2": 0.47, "r²SCAN+rVV10": 0.59, "optB88-vdW": 0.45, "RPBE": 0.29}}, "rise_of_the_top_from_the_clean_face_eV": {"rev-vdW-DF2": -0.36, "r²SCAN+rVV10": -0.31, "optB88-vdW": -0.34, "RPBE": -0.31, "range": "0.05 eV, 15% of their mean size (0.05 eV without RPBE)", "signs": "agree"}, "rates": {"about": "By transition-state theory, at kT/h over the highest in free energy of the top and the two sides, with no tunnelling, diffusion or count of equivalent paths. Where two fragments meet, a constant is per site, and is to be multiplied by both coverages. The adsorbate's atoms vibrate harmonically on a rigid slab, with imaginary modes and those under 50 cm⁻¹ raised to that, which understates the entropy of what is loosely bound. They leave out the layer's own vibrations and the entropy of its arrangements.", "°C": [200, 300, 400], "forward": {"rev-vdW-DF2_zero_point_change_to_the_top_eV": -0.01, "rev-vdW-DF2_prefactor_over_the_top_at_300_°C_per_s": "3.8e+12", "log10_rate_constant_per_s": {"rev-vdW-DF2": [11.9, 12.0, 12.1], "r²SCAN+rVV10": [10.5, 10.9, 11.1], "optB88-vdW": [12.4, 12.4, 12.5], "RPBE": [12.9, 12.9, 12.8], "range": [2.4, 2.0, 1.7], "range_without_RPBE": [1.9, 1.5, 1.4]}}, "backward": {"rev-vdW-DF2_zero_point_change_to_the_top_eV": -0.01, "rev-vdW-DF2_prefactor_over_the_top_at_300_°C_per_s": "1.9e+12", "log10_rate_constant_per_s": {"rev-vdW-DF2": [2.6, 4.3, 5.5], "r²SCAN+rVV10": [2.1, 3.9, 5.2], "optB88-vdW": [3.8, 5.3, 6.4], "RPBE": [0.6, 2.6, 4.1], "range": [3.2, 2.7, 2.3], "range_without_RPBE": [1.7, 1.4, 1.2]}}, "from_the_gas": {"about": "Of an ideal gas that is trapped at every collision, and then either leaves or takes this step, on 15 sites a nm².", "collisions_per_site_and_s_at_10_Pa": [7100.0, 6400.0, 5900.0], "log10_chance_per_collision": {"rev-vdW-DF2": [0.0, 0.0, 0.0], "r²SCAN+rVV10": [0.0, 0.0, 0.0], "optB88-vdW": [0.0, 0.0, 0.0], "RPBE": [0.0, 0.0, 0.0], "range": [0.0, 0.0, 0.0], "range_without_RPBE": [0.0, 0.0, 0.0]}}}, "in_rev-vdW-DF2": {"apart": {"CoCl2*": "Co to 1 Co and 5 Si; Cl to 1 Si (×2)", "CoCl*": "Co to 1 Co and 5 Si; Cl to 1 Si", "Cl*": "Cl to 1 Si"}, "along_the_path": {"before": {"eV_against_the_top_on_the_structures_mesh": -0.06, "parting_Co1–Cl3_Å": 2.54, "bonded": "Co to 1 Co and 5 Si; Cl to 1 Si (×2)"}, "top": {"eV_against_the_top_on_the_structures_mesh": 0.0, "parting_Co1–Cl3_Å": 3.56, "bonded": "Co to 1 Co and 5 Si; Cl to 1 Si (×2)"}, "after": {"eV_against_the_top_on_the_structures_mesh": 0.0, "parting_Co1–Cl3_Å": 3.75, "bonded": "Co to 1 Co and 5 Si; Cl to 1 Si (×2)"}}, "at_the_top": {"bonds_to_the_slab_Å": {"Co1–Si(l)": [2.23, 2.25, 2.41, 2.42], "Co1–Si(s)": [2.28], "Co1–Co(s)": [2.61], "Cl2–Si(l)": [2.25], "Cl3–Si(l)": [2.13]}, "own_bonds_Å": {"Co1–Cl2": 2.37}, "bader_charge_e": -1.68, "bader_charges_e": {"Co1": -0.32, "Cl2": -0.63, "Cl3": -0.73}, "work_function_eV": {"the_layer_alone": 4.54, "with_it": 4.91}, "wavenumbers_cm-1": "62 74 78 111 182 194 223 269 294", "structure_Å": "Co1 0.00 0.00 1.88; Cl2 -1.86 -0.87 3.07; Cl3 2.61 -0.31 4.29; Si(s) -0.78 0.47 -0.21; Co(s) 1.42 -0.49 -0.25; Si(l) 2.14 -1.03 2.34; Si(l) -0.51 2.36 1.75; Si(l) 1.67 1.31 1.15; Si(l) -1.27 -1.62 1.03"}}, "doubts": ["Some of these results are doubtful; see the notes after them."], "notes_on_the_results": {"doubts": ["On PET-MAD 28 of 112 starts of CoCl2* broke up, so it may split as it lands. Its state is only the lowest that stayed whole.", "CoCl* moves an atom of the slab or the layer by 1.46 Å, so it doesn't simply lie on the face as that was cut.", "CoCl* on the clean face has a moment, but r²SCAN+rVV10 would make the whole slab a magnet. So that method ran without spin, and its energy includes rev-vdW-DF2's change with spin, of -0.07 eV.", "On a rigid slab the saddle has no imaginary mode, so its lowest one is left out of the rates.", "The clean face's top has a moment, but r²SCAN+rVV10 would make the whole slab a magnet. So that method ran without spin, and its energy includes rev-vdW-DF2's change with spin, of -0.02 eV."]}, "run_times": ["a search for a fragment's layers with the learned potential PET-MAD (120 atoms): 4,148 s on 16 vCPUs (AMD EPYC).", "anneals by molecular dynamics, and relaxations with a learned potential, and not DFT (112 atoms): 157 s on one shared H100.", "relaxations with a learned potential, and not DFT (112 atoms): 2 s on one shared H100.", "rev-vdW-DF2 relaxation of a slab in our DFT code, 5 runs (112 atoms): 84 to 142 s each on 16 vCPUs (AMD EPYC, Intel Xeon).", "rev-vdW-DF2 single point on a slab in our DFT code, with a search for lower electronic states, 4 runs (112 to 115 atoms): 29 to 1,153 s each on 16 vCPUs (AMD EPYC, Intel Xeon).", "a search for a fragment's poses with the learned potential PET-MAD (115 atoms): 1,092 s on 16 vCPUs (AMD EPYC).", "a search for a step's saddles with the learned potential PET-MAD (115 atoms): 1,284 s on 16 vCPUs (Intel Xeon).", "rev-vdW-DF2 search for a saddle and its ends in our DFT code, with the learned potential PET-MAD choosing the steps (115 atoms): 2,474 s on 16 vCPUs (Intel Xeon).", "r²SCAN+rVV10 single point on a slab in our DFT code, with a search for lower electronic states, 2 runs (112 to 115 atoms): 417 to 573 s each on 16 vCPUs (Intel Xeon).", "optB88-vdW single point on a slab in our DFT code, with a search for lower electronic states, 2 runs (112 to 115 atoms): 43 to 139 s each on 16 vCPUs (AMD EPYC, Intel Xeon).", "RPBE single point on a slab in our DFT code, with a search for lower electronic states, 2 runs (112 to 115 atoms): 55 to 71 s each on 16 vCPUs (AMD EPYC, Intel Xeon).", "rev-vdW-DF2 force constants of an adsorbate by finite differences in our DFT code (115 atoms): 274 s on 16 vCPUs (AMD EPYC)."]}